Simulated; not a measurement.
{"formula": "Tl3SeBr", "space_group": "C2/m", "property": "refractive index and optical absorption", "method": {"name": "r²SCAN+rVV10 by independent particles, moved to HSE06's gap, without excitons, local fields, phonons or spin–orbit coupling", "program": "dft", "known_error": "In our tests on 54 crystals with direct gaps over 1.2 eV, it missed the refractive index measured below the gap by 3% on average, while Abbe numbers were about a quarter too high, and absorption near the edge was often only half the measured."}, "notes": ["If p, d or f levels of Tl form a band edge, spin–orbit coupling mixes them, which can brighten a weak or forbidden transition, though not one that parity forbids, and can shrink the spread between polarisations.", "In our tests on five halides of Tl or Pb, HSE06's gap with the coupling was 0.4 to 1.0 eV narrower than the measured one.", "Coordinates of k are in the reciprocal axes of the conventional cell.", "The remaining notes are on the crystal's structure and ground state.", "Without spin–orbit coupling, a narrow gap in r²SCAN+rVV10 of a compound of Sb, Te, Hg or Tl can be too wide as well as too narrow.", "With spin–orbit coupling a gap in r²SCAN+rVV10 is usually too narrow, so it needn't be nearer the real one than the gap without."], "caution": "Some of these results are doubtful; see the notes after them.", "values": {"refractive_index_at_long_wavelengths": 3.06, "electronic_permittivity": 9.34, "refractive_index_at_589_nm": 3.56, "refractive_index_at_589_nm_by_polarisation": {"at 27° from a": 3.43, "at 13° from c": 3.55, "along b": 3.69}, "birefringence_at_long_wavelengths": 0.277, "birefringence_at_589_nm": 0.267, "abbe_number": null, "onset_of_direct_absorption_at_1_per_μm_eV": 1.36, "onset_above_band_gap_eV": 0.59, "onset_of_direct_absorption_at_10_per_μm_eV": 1.89, "direct_absorption_at_589_nm_per_μm": 13, "efficiency_of_an_ideal_solar_cell_0.5_μm_thick_by_direct_absorption_percent": 14.8}, "structure": {"cell": {"a": 12.22, "b": 4.32, "c": 12.787, "beta": 104.49}, "sites": [["Tl", "4i", 0.1008, 0, 0.1902], ["Tl", "4i", 0.1248, 0, 0.6025], ["Tl", "4i", 0.3905, 0, 0.0708], ["Se", "4i", 0.2285, 0, 0.8444], ["Br", "4i", 0.4155, 0, 0.6185]], "relaxed_in": "r²SCAN+rVV10", "starting_structure": "a calculated one from the Alexandria database"}, "ground_state": {"method": "r²SCAN+rVV10", "program": "dft", "energy_above_hull_meV_per_atom": 64, "magnetic_order": "none"}, "notes_on_the_results": {"notes": ["Every transition is moved up by 0.21 eV, which makes the least direct gap 1.29 eV, as in HSE06. The band gap in HSE06 is 0.77 eV, and without phonons nothing is absorbed between the two.", "The transition across r²SCAN+rVV10's least direct gap, at a point near k = (0.99, 0.35, −0.49), is weak: its Kane energy 2|p|²/m is 0.49 eV, as a mean over polarisations. The first transition at that point whose mean Kane energy is 1 eV or more lies 0.61 eV higher.", "Some polarisation reaches 1 per μm at 1.30 eV, and at 1.77 eV all of them do, a spread of 0.47 eV. The first polarisation lies along a and the last perpendicular to the ab plane, 90° apart.", "Up to 8 eV, the mean ε₂, smoothed by 0.1 eV, has a peak of 13 at 3.1 eV.", "Light of 589 nm lies above the direct gap, so the index there is the real part of a complex one, which we haven't tested and which can change fast with the wavelength. The mean index rises by 0.2956 from 656 to 486 nm, for an Abbe number of 8.6, which doesn't count, since the crystal absorbs at or near those wavelengths.", "Sunlight (AM1.5G) offers 56.6 mA/cm² above the band gap of 0.77 eV, of which a film 500 nm thick on a mirror, with no reflection at its front, absorbs 33.9 by direct transitions. With only the radiative loss of a perfect absorber with that gap, a film's efficiency would be 14.8%. With so indirect a gap a real film also absorbs with a phonon's help, as silicon does, and could be far more efficient.", "Spin–orbit coupling, which is left out, narrows the least direct gap by 0.13 eV, and may move the onsets by as much.", "The onsets share the error of HSE06's gap. In our tests on 27 semiconductors to which it gave under 1 eV, HSE06 missed the measured gap by 0.2 eV on average.", "The remaining notes are on the crystal's structure and ground state.", "The crystal's strongest bonds, judged by their lengths, formed layers before its relaxation, and now form a three-dimensional network."]}, "run_times": {"this_property": ["HSE06 single point with band energies (10 atoms, 60 k-points, bands at 10 k-points): 15 s on 16 vCPUs (AMD EPYC).", "r²SCAN+rVV10 single point with independent-particle optics (10 atoms, 120 k-points, 60-point k-mesh for the optics, 119 bands, k·p interpolation between the k-points): 33 s on 16 vCPUs (Intel Xeon).", "r²SCAN+rVV10 single point with independent-particle optics (10 atoms, 120 k-points, 1 k-point for the optics, 17 empty bands): 20 s on 16 vCPUs (Intel Xeon).", "Together these used 18 vCPU-minutes."]}}